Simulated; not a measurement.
{"series": "Scattering at RuAl(100), ending in Al, with about 8 annealed adsorbed atoms on each nm²", "what_changes": "the element", "about": "These values are gathered from the members' own records, and the series may have further members that aren't given here. A pair of members is compared in the methods that have both. The methods disagree on it if two put it in opposite orders, each by more than any stated margin, and it's otherwise too close to tell if one is within that margin. Signs are counted likewise. A percentage is null where the mean size is within the margin. Agreement between methods doesn't show that they're right.", "quantities": [{"quantity": "drift_lost", "methods_and_checks": ["Plane-wave PAW DFT in the DFT code gave the probabilities with which the face reflects each Bloch state at the Fermi level of a half-infinite crystal into each other one. Boltzmann's equation then gave what that costs a current along the face, with the crystal's own band velocities and one mean free path for all states. Nothing is fitted. Structures were relaxed in r²SCAN (with rVV10 under a sheet), in cells about 1 nm wide, but for steps and ordered layers. A learned potential first relaxed any defects and roughness, and annealed or melted any cover that was laid at random, which may have ordered. All methods share those structures. Faces and their endings were chosen by their geometry, and not by their energies. drift_lost is 0 for a face that keeps every electron's velocity along it, and 1 for a diffuse one, and it passes 1 where electrons are turned back. One minus it is the specularity that gives a thick film the same resistivity under Fuchs' boundary condition on this crystal's own Fermi surface. That isn't the one that the free-electron formula would fit, nor the share that keeps its wavevector. The added resistivity times the thickness is for one such face on a film that is much thicker than the mean free path, and doesn't depend on that path. Both are means over the current's directions in the face, unless one is named. A point defect's cross-section is the rise in drift_lost over the flat bare face's, times the area for each defect. The atoms are frozen. Left out are roughness on scales beyond the cell, any conduction by surface states or by a covering layer itself, collisions while an electron lingers at the face, and a thin film's own quantised bands. This method missed its lab check. The main method differed from 14 measured rises in resistivity of thin single-crystal films, of 6 elemental metals, by a factor of 1.8 on average (all too low), with a guessed roughness or cover and the other face diffuse. In the one magnet it was over fourfold too low. It differed from 12 measured effects of covering or roughening a face by a factor of 2.0 on average, and on differences between one metal's covers did hardly better than predicting none. Nearly all of those measurements are from one laboratory. No compound has a firm check. Earlier calculations of scattering at faces missed too. For adsorbates in eight small cells, a cutoff of 570 eV, a thicker slab and a denser self-consistent mesh each moved drift_lost by at most 1.5%, four times the summed k-points by at most 3% (but one bare face's by 7%), and a deeper and finer relaxation by at most 6%. Cells 1.5 times as wide moved it by at most 3% for four rough faces and by +13% for an oxidised one, and raised four lone adsorbates' cross-sections by 0 to 23%. A smearing of 0.2 eV can itself change a face's reflections. Quantum wave packets, in tight-binding models fitted to DFT, were run on wide unrelaxed films 4 to 10 nm thick, with a lifetime of 15 fs. Their rise over the bulk's resistivity was the following multiple of this model's for the same finite film: 1.07 to 1.4 for rough Cu(111) and Cu(100), 1.4 to 1.6 for rough Rh(111), 1.6 to 2.4 for rough Mo(100), 0.8 to 0.9 for flat Cu(111), 1.2 to 1.3 for flat Rh(111), and 1.6 to 1.9 for flat Mo(100). On flat Cu(100) they gave a rise of 2 to 4%, where this model gives under 0.5%."], "members": [{"member": "flat and bare", "r²SCAN": 0.014, "PBEsol": 0.013, "LAK": 0.014}, {"member": "about 8 O atoms on each nm², laid at random and annealed", "note": "Its own record has a doubt."}]}]}